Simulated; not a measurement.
{"formula": "Sr5Mn5O13", "space_group": "P4/m", "property": "electric field gradients and quadrupole couplings", "method": {"name": "r²SCAN+U (U = 1.7 eV on Mn)", "program": "dft", "known_error": "In our tests on 74 crystals, none a known magnet or with a U, 83 quadrupole couplings lay typically 10% from the measured ones, but small ones can be far off, and in four salts with nearly degenerate d orbitals Fe's Mössbauer splittings were mostly 1.6 to 3 times too large."}, "notes": ["The gradients are for atoms at rest. Vzz is the tensor's principal value of largest size. A coupling is the size of eQVzz/h, for the isotope's tabulated quadrupole moment Q (Stone, IAEA, INDC(NDS)-0833, 2021). A site's number counts its element's sites in the structure's order.", "The remaining notes are on the crystal's structure and ground state.", "In our tests on oxides, the gap in r²SCAN with a U missed measured ones by 0.5 eV on average, and was about as often too wide as too narrow.", "r²SCAN+U can choose the wrong magnetic order, or give one to a crystal that really has none."], "caution": "Some of these results are doubtful; see the notes after them.", "values": {"sites": {"Sr1": {"Vzz_1e21_V_per_m2": -2.03, "asymmetry": 0.1, "isotope": "87Sr", "quadrupole_coupling_size_MHz": 15.0, "highest_NQR_line_MHz": 2.49}, "Sr2": {"Vzz_1e21_V_per_m2": -3.71, "asymmetry": 0.96, "isotope": "87Sr", "quadrupole_coupling_size_MHz": 27.4, "highest_NQR_line_MHz": 4.2}, "Mn1": {"Vzz_1e21_V_per_m2": 1.13, "asymmetry": 0.35, "Vzz_axis": "along c (towards a neighbouring O)", "isotope": "55Mn", "quadrupole_coupling_size_MHz": 9.05, "highest_NQR_line_MHz": 2.65}, "Mn2": {"Vzz_1e21_V_per_m2": -1.29, "asymmetry": 0.81, "Vzz_axis": "towards a neighbouring O", "isotope": "55Mn", "quadrupole_coupling_size_MHz": 10.3, "highest_NQR_line_MHz": 2.81}, "O1": {"Vzz_1e21_V_per_m2": 12.3, "asymmetry": 0.04, "isotope": "17O", "quadrupole_coupling_size_MHz": 7.59, "highest_NQR_line_MHz": 2.28}, "O2": {"Vzz_1e21_V_per_m2": 8.29, "asymmetry": 0.7, "isotope": "17O", "quadrupole_coupling_size_MHz": 5.13, "highest_NQR_line_MHz": 1.43}, "O3": {"Vzz_1e21_V_per_m2": 9.13, "asymmetry": 0.28, "isotope": "17O", "quadrupole_coupling_size_MHz": 5.65, "highest_NQR_line_MHz": 1.67}, "O4": {"Vzz_1e21_V_per_m2": 10.3, "asymmetry": 0.28, "isotope": "17O", "quadrupole_coupling_size_MHz": 6.35, "highest_NQR_line_MHz": 1.88}}}, "structure": {"cell": {"a": 8.622, "c": 3.812}, "sites": [["Sr", "1a", 0, 0, 0], ["Sr", "4j", 0.2177, 0.3846, 0], ["Mn", "1d", 0.5, 0.5, 0.5], ["Mn", "4k", 0.0985, 0.6942, 0.5], ["O", "1c", 0.5, 0.5, 0], ["O", "4j", 0.0877, 0.6677, 0], ["O", "4k", 0.0981, 0.2136, 0.5], ["O", "4k", 0.2901, 0.5728, 0.5]], "relaxed_in": "r²SCAN+U (U = 1.7 eV on Mn)", "starting_structure": "a measured one from the Crystallography Open Database"}, "ground_state": {"method": "r²SCAN+U", "program": "dft", "energy_above_hull_meV_per_atom": 4, "magnetic_order": "antiferromagnetic"}, "notes_on_the_results": {"notes": ["By Löwdin's projections, Mn1's d orbitals hold 4.99 electrons, and dxy + dx²−y² − (dxz + dyz)/2 − dz² is +0.02, with z along the axis of Vzz; Mn2's d orbitals hold 5.09 electrons, and dxy + dx²−y² − (dxz + dyz)/2 − dz² is +0.13, with z along the axis of Vzz. These counts move charge from anions to cations, so they compare only between sites with like neighbours, and to about 0.03 electron. A positive imbalance makes Vzz more positive, but uneven p orbitals, which aren't counted, often outweigh it.", "The gradients are those of the magnetic state, whose order, uneven filling of the orbitals or slight distortion can give a site a gradient or an asymmetry that the structure's symmetry forbids. Where it makes a site's atoms differ, the largest is given. Vzz runs from −1.29 to +1.29 at Mn2, from +8.76 to +9.13 at O3 and from +9.7 to +10.3 at O4. An NQR line leaves out the hyperfine field of that order, which would split it.", "Where the asymmetry is near 1, Vzz's sign and axis say little.", "The remaining notes are on the crystal's structure and ground state.", "The electrons with a U may settle in several states, and this is the lowest that a search found in this cell."]}, "run_times": {"this_property": ["r²SCAN+U single point with electric field gradients (46 atoms, 90 k-points, spin-polarised): 77 s on 16 vCPUs (AMD EPYC).", "r²SCAN+U single point (46 atoms, 90 k-points, spin-polarised): 89 s on 16 vCPUs (AMD EPYC).", "Together these used 44 vCPU-minutes."]}}